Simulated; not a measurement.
{"formula": "Mn2RuSi", "space_group": "Pmm2", "property": "plasma frequency and Fermi velocity", "method": {"name": "r²SCAN", "program": "The DFT code and BoltzTraP2 26.3.1", "known_error": "In our tests on 28 metals, its plasma frequencies missed the measured ones by 13% in the median and were mostly too high, most of all in the magnets Fe and FeSn, at 1.7 and 2.6 times the measured."}, "notes": ["BoltzTraP2 interpolated the bands from 2288 irreducible k-points. The sums over the Fermi surface are at 300 K, without spin–orbit coupling. The plasma frequency is Drude's, unscreened. All electrons are taken to have one mean free path λ, which isn't calculated. Correlations that make electrons heavier are left out.", "These are the figures of the magnetic order that is given, and can change much with that order.", "The remaining notes are on the crystal's structure and ground state.", "r²SCAN can give a metal moments that are too large, or that the real one lacks, and can choose the wrong order.", "r²SCAN's large moments on Mn made several metals' volumes over 5% too large in our tests."], "caution": "The crystal's structure or ground state is in some doubt; see the notes after the results.", "structure": {"cell": {"a": 3.035, "b": 4.132, "c": 4.076}, "sites": [["Mn", "1a", 0, 0, 0], ["Mn", "1c", 0.5, 0, 0.487], ["Ru", "1b", 0, 0.5, 0.4416], ["Si", "1d", 0.5, 0.5, 0.9376]], "relaxed_in": "r²SCAN", "starting_structure": "a calculated one from the Alexandria database"}, "values": {"plasma_frequency_eV": 2.63, "rms_fermi_velocity_1e5_m_per_s": 2.52, "resistivity_times_mean_free_path_1e-16_ohm_m2": 20.4, "lowest_plasma_frequency_eV": 1.32, "highest_plasma_frequency_eV": 3.21, "resistivity_times_mean_free_path_along_best_axis_1e-16_ohm_m2": 13.7, "resistivity_times_mean_free_path_along_worst_axis_1e-16_ohm_m2": 56.5}, "ground_state": {"method": "r²SCAN", "program": "dft", "energy_above_hull_meV_per_atom": 77, "magnetic_order": "antiferromagnetic"}, "notes_on_the_results": {"notes": ["The plasma frequency is 3.21 eV along a, 2.95 along b and 1.32 along c, with a root mean square of 2.63. On their own k-mesh, these sums have 0.53 states per eV and atom at the Fermi level.", "The resistivity times λ is 13.7 × 10⁻¹⁶ Ω m² along a, 17.6 along b and 56.5 along c, with a harmonic mean of 20.4.", "The remaining notes are on the crystal's structure and ground state.", "The crystal's relaxation began in space group Pmmm with 4 atoms in the primitive cell, and didn't keep that symmetry.", "Another structure of this formula, one from the Materials Project in space group F-43m, lies 19 meV per atom below the crystal."]}, "run_times": {"this_property": ["r²SCAN single point with band energies, 10 runs (8 atoms, 864 k-points, spin-polarised): from 12 s (bands at 424 k-points) to 83 s (bands at 320 k-points) on 16 vCPUs, summing to 5.8 min.", "BoltzTraP2, band interpolation and Boltzmann transport, 4 runs (8 atoms, 8 bands): from 4 s (138 irreducible k-points) to 31 s (2,288 irreducible k-points) on 4 vCPUs (Intel Xeon), summing to 48 s.", "Together these used 95 vCPU-minutes."]}}